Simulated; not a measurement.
{"formula": "Mg2Pd8Sb", "space_group": "C2/m", "property": "orbital make-up of the electronic states", "method": {"name": "r²SCAN, with Löwdin's projections of the states", "program": "our DFT code", "known_error": "In our tests on 61 crystals, our DFT code and VASP agreed within 0.05 eV on a centre and 1 point on a share nine times in ten, but another choice of orbitals often changes a share by 10 to 60% of itself, and typically moves a centre by 0.1 eV, or by 0.3 for an early metal's d and 0.7 for a metal's p."}, "notes": ["Our DFT code projects the states on free atoms' orbitals, made orthogonal by Löwdin's method, and our own script averages over energy, so counts and shares are approximate.", "A shell's centre is the mean energy of the middle 80% of its filled states, over all its element's atoms, and its marks are the means around their 10% and 90% points. Its count includes its share of the bonds, so a formally empty shell has one too.", "Energies are from the Fermi level, and states are counted down to −12 eV, or −17 for Sb 5s and Sb 5p. A shell may have gaps between its marks, so its centre is a mean and needn't be a level. Weight in a distant band can pull a mark far out, and the centre too.", "Densities of states are of both spins, and are converged to about 5%, except beside narrow peaks and in dips. Those at the Fermi level are averaged over about 0.1 eV, so beside a steep edge they take in its tail.", "The rest of the states lies in shells that aren't named, such as most elements' outer s, or in no orbital, as between the atoms. Most metals' empty p shells aren't projected on, so their neighbours' counts and shares take in part of that weight.", "These states are calculated without spin–orbit coupling, which would split Sb 5p."], "values": {"filled_shells": {"Pd 4d": {"electrons_per_atom": 9.5, "centre_eV": -2.74, "lower_mark_eV": -4.6, "upper_mark_eV": -1.0}, "Sb 5s": {"electrons_per_atom": 1.6, "centre_eV": -10.23, "lower_mark_eV": -11.3, "upper_mark_eV": -2.5}, "Sb 5p": {"electrons_per_atom": 3.2, "centre_eV": -4.66, "lower_mark_eV": -6.2, "upper_mark_eV": -1.0}}, "states_at_the_fermi_level_per_eV_per_atom": 0.36, "mean_states_per_eV_per_atom_in_ranges_from_the_fermi_level": {"−1.5 to 0 eV": 1.03, "−0.3 to 0 eV": 0.36, "0 to 0.3 eV": 0.39, "0 to 1.5 eV": 0.34}, "shares_at_the_fermi_level_percent": {"Pd 4d": 57, "Sb 5p": 11, "Sb 5s": 3, "the rest": 29}, "states_at_the_fermi_level_per_eV_per_atom_of_its_element": {"Pd 4d": 0.28, "Sb 5s": 0.11, "Sb 5p": 0.46}}, "structure": {"cell": {"a": 14.161, "b": 4.13, "c": 6.075, "beta": 104.04}, "sites": [["Mg", "4i", 0.281, 0, 0.3459], ["Pd", "4i", 0.0942, 0, 0.4554], ["Pd", "4i", 0.1764, 0, 0.9158], ["Pd", "4i", 0.3492, 0, 0.7963], ["Pd", "4i", 0.4603, 0, 0.2656], ["Sb", "2a", 0, 0, 0]], "relaxed_in": "r²SCAN", "starting_structure": "a calculated one from the Alexandria database"}, "ground_state": {"method": "r²SCAN", "program": "our DFT code", "energy_above_hull_meV_per_atom": 25, "magnetic_order": "none"}, "notes_on_the_results": {"notes": ["Within 1.5 eV of the Fermi level the density of states, per eV and atom and averaged over about 0.1 eV, is highest (2.01) at the lower end of that range. Within 1.5 eV of the Fermi level it is lowest (0.27) at the upper end of that range."]}, "run_times": {"this_property": ["Our DFT code, r²SCAN single point with density of states (11 atoms, 486 k-points, 3,179-point k-mesh for the density of states): 76 s on 16 vCPUs (AMD EPYC)."]}}